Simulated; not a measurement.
{"series": "Atoms on a site of Te, in monolayer MoTe₂", "what_changes": "what is put in", "about": "These values are gathered from the members' own records, and the series may have further members that aren't given here. A pair of members is compared in the methods that have both. The methods disagree on it if two put it in opposite orders, each by more than any stated margin, and it's otherwise too close to tell if one is within that margin. Signs are counted likewise. A percentage is null where the mean size is within the margin. Agreement between methods doesn't show that they're right.", "quantities": [{"quantity": "the neutral defect's formation energy, with every element from its own phase, in eV", "methods_and_checks": ["Plane-wave DFT, of single defects or pairs in free-standing monolayers, in cells of 72 to 252 sites at Γ, with no spin–orbit coupling. Each charge's lowest shape and spin was searched for, and charged cells are corrected to a lone defect. HSE06, r²SCAN+rVV10 and rev-vdW-DF2 are relaxed on their own lattices. The screened hybrid, whose exact exchange follows the sheet's screening, is a single point on HSE06's structure. X_Y is X on a site of Y, v a vacancy, ad an adatom and i an interstitial. The levels missed their lab check, by about 15% of the gap against 12 that were measured on substrates, and ordered those no better than chance. HSE06's type of doping was right in 24 of 26 cases. No formation energy was checked against a measurement."], "members": [{"member": "v_Te", "HSE06": 2.63, "r²SCAN+rVV10": 2.59, "rev-vdW-DF2": 2.41}, {"member": "H_Te", "HSE06": 1.97, "r²SCAN+rVV10": 1.98, "rev-vdW-DF2": 1.96}, {"member": "Li_Te", "HSE06": 1.58, "r²SCAN+rVV10": 1.6, "rev-vdW-DF2": 1.58}, {"member": "Be_Te", "HSE06": 2.99, "r²SCAN+rVV10": 3.05, "rev-vdW-DF2": 2.96}, {"member": "B_Te", "HSE06": 2.56, "r²SCAN+rVV10": 2.48, "rev-vdW-DF2": 2.42}, {"member": "C_Te", "HSE06": 2.68, "r²SCAN+rVV10": 2.49, "rev-vdW-DF2": 2.33}, {"member": "N_Te", "HSE06": 1.27, "r²SCAN+rVV10": 0.81, "rev-vdW-DF2": 0.69}, {"member": "O_Te", "HSE06": -1.4, "r²SCAN+rVV10": -1.85, "rev-vdW-DF2": -1.95}, {"member": "F_Te", "HSE06": -0.9, "r²SCAN+rVV10": -1.28, "rev-vdW-DF2": -1.07}, {"member": "Na_Te", "HSE06": 1.49, "r²SCAN+rVV10": 1.41, "rev-vdW-DF2": 1.47}, {"member": "Mg_Te", "HSE06": 1.95, "r²SCAN+rVV10": 2.07, "rev-vdW-DF2": 2.03}, {"member": "Al_Te", "HSE06": 2.24, "r²SCAN+rVV10": 2.33, "rev-vdW-DF2": 2.12}, {"member": "Si_Te", "HSE06": 1.57, "r²SCAN+rVV10": 1.58, "rev-vdW-DF2": 1.44}, {"member": "P_Te", "HSE06": 0.68, "r²SCAN+rVV10": 0.61, "rev-vdW-DF2": 0.56}, {"member": "S_Te", "HSE06": -0.84, "r²SCAN+rVV10": -0.94, "rev-vdW-DF2": -0.98}, {"member": "K_Te", "HSE06": 1.06, "r²SCAN+rVV10": 0.86, "rev-vdW-DF2": 1.01}, {"member": "Ca_Te", "HSE06": 0.85, "r²SCAN+rVV10": 0.77, "rev-vdW-DF2": 0.92}, {"member": "Sc_Te", "HSE06": 1.34, "r²SCAN+rVV10": 1.37, "rev-vdW-DF2": 1.36}, {"member": "Ti_Te", "HSE06": 1.94, "r²SCAN+rVV10": 2.06, "rev-vdW-DF2": 1.98}, {"member": "V_Te", "note": "Its reservoir is a metal that HSE06 suits poorly.", "HSE06": 2.42, "r²SCAN+rVV10": 3.04, "rev-vdW-DF2": 3.21}, {"member": "Cr_Te", "note": "Its reservoir is a metal that HSE06 suits poorly.", "HSE06": 2.77, "r²SCAN+rVV10": 3.26, "rev-vdW-DF2": 3.64}, {"member": "Mn_Te", "note": "Its reservoir is a metal that HSE06 suits poorly.", "HSE06": 1.76, "r²SCAN+rVV10": 2.17, "rev-vdW-DF2": 2.8}, {"member": "Fe_Te", "note": "Its reservoir is a metal that HSE06 suits poorly.", "HSE06": 2.65, "r²SCAN+rVV10": 3.18, "rev-vdW-DF2": 3.23}, {"member": "Co_Te", "note": "Its reservoir is a metal that HSE06 suits poorly. At the charge 0, r²SCAN+rVV10 has another shape or spin than HSE06, and rev-vdW-DF2 starts from that.", "HSE06": 2.7, "r²SCAN+rVV10": 3.25, "rev-vdW-DF2": 3.07}, {"member": "Ni_Te", "note": "Its reservoir is a metal that HSE06 suits poorly.", "HSE06": 2.69, "r²SCAN+rVV10": 3.04, "rev-vdW-DF2": 2.64}, {"member": "Cu_Te", "HSE06": 2.7, "r²SCAN+rVV10": 3.0, "rev-vdW-DF2": 2.7}, {"member": "Zn_Te", "HSE06": 2.25, "r²SCAN+rVV10": 2.43, "rev-vdW-DF2": 2.28}, {"member": "Ga_Te", "HSE06": 2.07, "r²SCAN+rVV10": 2.1, "rev-vdW-DF2": 1.95}, {"member": "Ge_Te", "HSE06": 1.66, "r²SCAN+rVV10": 1.64, "rev-vdW-DF2": 1.47}, {"member": "As_Te", "HSE06": 0.98, "r²SCAN+rVV10": 0.92, "rev-vdW-DF2": 0.86}, {"member": "Se_Te", "HSE06": -0.59, "r²SCAN+rVV10": -0.63, "rev-vdW-DF2": -0.6}, {"member": "Br_Te", "note": "In rev-vdW-DF2 a carrier spreads over the cell, unlike in HSE06.", "HSE06": 0.69, "r²SCAN+rVV10": 0.64, "rev-vdW-DF2": 0.73}, {"member": "Y_Te", "HSE06": 0.97, "r²SCAN+rVV10": 0.98, "rev-vdW-DF2": 1.04}, {"member": "Zr_Te", "HSE06": 1.64, "r²SCAN+rVV10": 1.7, "rev-vdW-DF2": 1.66}, {"member": "Nb_Te", "HSE06": 3.1, "r²SCAN+rVV10": 3.24, "rev-vdW-DF2": 3.27}, {"member": "Mo_Te", "HSE06": 4.08, "r²SCAN+rVV10": 4.1, "rev-vdW-DF2": 3.94}, {"member": "Ru_Te", "note": "Its reservoir is a metal that HSE06 suits poorly.", "HSE06": 3.46, "r²SCAN+rVV10": 3.69, "rev-vdW-DF2": 3.49}, {"member": "Rh_Te", "note": "Its reservoir is a metal that HSE06 suits poorly.", "HSE06": 2.77, "r²SCAN+rVV10": 3.06, "rev-vdW-DF2": 2.9}, {"member": "Pd_Te", "note": "Its reservoir is a metal that HSE06 suits poorly.", "HSE06": 1.93, "r²SCAN+rVV10": 2.26, "rev-vdW-DF2": 2.01}, {"member": "Ag_Te", "HSE06": 2.54, "r²SCAN+rVV10": 2.72, "rev-vdW-DF2": 2.51}, {"member": "Cd_Te", "HSE06": 2.35, "r²SCAN+rVV10": 2.44, "rev-vdW-DF2": 2.39}, {"member": "In_Te", "HSE06": 2.38, "r²SCAN+rVV10": 2.38, "rev-vdW-DF2": 2.49}, {"member": "Sn_Te", "note": "At the charge 0, r²SCAN+rVV10 has another shape or spin than HSE06, and rev-vdW-DF2 starts from that.", "HSE06": 2.21, "r²SCAN+rVV10": 2.16, "rev-vdW-DF2": 1.98}, {"member": "Sb_Te", "HSE06": 1.37, "r²SCAN+rVV10": 1.33, "rev-vdW-DF2": 1.24}, {"member": "I_Te", "HSE06": 1.15, "r²SCAN+rVV10": 1.17, "rev-vdW-DF2": 1.21}, {"member": "La_Te", "HSE06": 0.41, "r²SCAN+rVV10": 0.39, "rev-vdW-DF2": 0.55}, {"member": "Hf_Te", "HSE06": 2.02, "r²SCAN+rVV10": 2.13, "rev-vdW-DF2": 1.97}, {"member": "Ta_Te", "HSE06": 3.5, "r²SCAN+rVV10": 3.67, "rev-vdW-DF2": 3.57}, {"member": "W_Te", "HSE06": 4.8, "r²SCAN+rVV10": 4.83, "rev-vdW-DF2": 4.55}, {"member": "Re_Te", "note": "Its reservoir is a metal that HSE06 suits poorly.", "HSE06": 4.53, "r²SCAN+rVV10": 4.61, "rev-vdW-DF2": 4.43}, {"member": "Os_Te", "note": "Its reservoir is a metal that HSE06 suits poorly.", "HSE06": 4.36, "r²SCAN+rVV10": 4.45, "rev-vdW-DF2": 4.13}, {"member": "Ir_Te", "note": "Its reservoir is a metal that HSE06 suits poorly.", "HSE06": 3.38, "r²SCAN+rVV10": 3.51, "rev-vdW-DF2": 3.28}, {"member": "Pt_Te", "note": "Its reservoir is a metal that HSE06 suits poorly.", "HSE06": 2.2, "r²SCAN+rVV10": 2.42, "rev-vdW-DF2": 2.14}, {"member": "Au_Te", "HSE06": 2.41, "r²SCAN+rVV10": 2.49, "rev-vdW-DF2": 2.25}, {"member": "Tl_Te", "HSE06": 2.26, "r²SCAN+rVV10": 2.28, "rev-vdW-DF2": 2.19}, {"member": "Pb_Te", "HSE06": 2.06, "r²SCAN+rVV10": 2.04, "rev-vdW-DF2": 2.05}, {"member": "Bi_Te", "HSE06": 1.59, "r²SCAN+rVV10": 1.54, "rev-vdW-DF2": 1.45}], "agreement": {"margin": 0.1, "all methods": {"on_each_member's_sign": {"agree": 57, "disagree": 0}, "on_each_pair's_order": {"agree": 1403, "disagree": 46, "too_close_to_tell": 147}}, "r²SCAN+rVV10 against HSE06": {"on_each_member's_sign": {"agree": 57, "disagree": 0}, "on_each_pair's_order": {"agree": 1443, "disagree": 17, "too_close_to_tell": 136}, "mean_difference": 0.0656, "mean_absolute_difference_as_percent_of_the_mean_size": 7.2, "mean_absolute_difference_in_changes_between_members_as_percent_of_their_mean_size": 16.8}, "rev-vdW-DF2 against HSE06": {"on_each_member's_sign": {"agree": 57, "disagree": 0}, "on_each_pair's_order": {"agree": 1422, "disagree": 43, "too_close_to_tell": 131}, "mean_difference": 0.000526, "mean_absolute_difference_as_percent_of_the_mean_size": 8.0, "mean_absolute_difference_in_changes_between_members_as_percent_of_their_mean_size": 19.5}}}, {"quantity": "the (+1/0) level, in eV above the middle of each method's own gap", "methods_and_checks": ["Plane-wave DFT, of single defects or pairs in free-standing monolayers, in cells of 72 to 252 sites at Γ, with no spin–orbit coupling. Each charge's lowest shape and spin was searched for, and charged cells are corrected to a lone defect. HSE06, r²SCAN+rVV10 and rev-vdW-DF2 are relaxed on their own lattices. The screened hybrid, whose exact exchange follows the sheet's screening, is a single point on HSE06's structure. X_Y is X on a site of Y, v a vacancy, ad an adatom and i an interstitial. The levels missed their lab check, by about 15% of the gap against 12 that were measured on substrates, and ordered those no better than chance. HSE06's type of doping was right in 24 of 26 cases. No formation energy was checked against a measurement."], "members": [{"member": "v_Te", "note": "HSE06's gap is 1.57 eV. At the charge +1, r²SCAN+rVV10 has another shape or spin than HSE06, and rev-vdW-DF2 starts from that. At the charge +1 the carrier is lower when spread over the cell in HSE06 and r²SCAN+rVV10, where a higher state that holds it is counted.", "HSE06": -1.03, "screened hybrid": -1.01, "r²SCAN+rVV10": -1.14, "rev-vdW-DF2": -1.46}, {"member": "H_Te", "note": "HSE06's gap is 1.57 eV.", "HSE06": -0.45, "screened hybrid": -0.38, "r²SCAN+rVV10": -0.38, "rev-vdW-DF2": -0.29}, {"member": "Li_Te", "note": "HSE06's gap is 1.57 eV.", "HSE06": -0.46, "screened hybrid": -0.39, "r²SCAN+rVV10": -0.38, "rev-vdW-DF2": -0.26}, {"member": "Be_Te", "note": "HSE06's gap is 1.57 eV.", "HSE06": -0.7, "screened hybrid": -0.64, "r²SCAN+rVV10": -0.66, "rev-vdW-DF2": -0.62}, {"member": "B_Te", "note": "HSE06's gap is 1.57 eV.", "HSE06": -0.8, "screened hybrid": -0.75, "r²SCAN+rVV10": -0.73, "rev-vdW-DF2": -0.66}, {"member": "C_Te", "note": "HSE06's gap is 1.57 eV.", "HSE06": -0.92, "screened hybrid": -0.88}, {"member": "N_Te", "note": "HSE06's gap is 1.57 eV.", "HSE06": -0.82, "screened hybrid": -0.77, "r²SCAN+rVV10": -0.71, "rev-vdW-DF2": -0.66}, {"member": "O_Te", "note": "No such level was found in or near the gap."}, {"member": "F_Te", "note": "HSE06's gap is 1.57 eV.", "HSE06": -0.14, "screened hybrid": -0.04, "r²SCAN+rVV10": -0.05, "rev-vdW-DF2": 0.04}, {"member": "Na_Te", "note": "HSE06's gap is 1.57 eV.", "HSE06": -0.4, "screened hybrid": -0.33, "r²SCAN+rVV10": -0.32}, {"member": "Mg_Te", "note": "HSE06's gap is 1.57 eV.", "HSE06": -0.65, "screened hybrid": -0.57, "r²SCAN+rVV10": -0.57, "rev-vdW-DF2": -0.43}, {"member": "Al_Te", "note": "HSE06's gap is 1.57 eV.", "HSE06": -0.85, "screened hybrid": -0.78, "r²SCAN+rVV10": -0.79, "rev-vdW-DF2": -0.75}, {"member": "Si_Te", "note": "HSE06's gap is 1.57 eV. The defect overlaps its images, so this value depends on the cell's size.", "HSE06": -0.93, "screened hybrid": -0.86}, {"member": "P_Te", "note": "HSE06's gap is 1.57 eV.", "HSE06": -0.72, "screened hybrid": -0.73, "r²SCAN+rVV10": -0.69, "rev-vdW-DF2": -0.66}, {"member": "S_Te", "note": "No such level was found in or near the gap."}, {"member": "K_Te", "note": "HSE06's gap is 1.57 eV.", "HSE06": -0.38, "screened hybrid": -0.29, "r²SCAN+rVV10": -0.28, "rev-vdW-DF2": -0.16}, {"member": "Ca_Te", "note": "HSE06's gap is 1.57 eV.", "HSE06": -0.5, "screened hybrid": -0.43, "r²SCAN+rVV10": -0.43, "rev-vdW-DF2": -0.31}, {"member": "Sc_Te", "note": "HSE06's gap is 1.57 eV.", "HSE06": -0.49, "screened hybrid": -0.42, "r²SCAN+rVV10": -0.44, "rev-vdW-DF2": -0.48}, {"member": "Ti_Te", "note": "HSE06's gap is 1.57 eV.", "HSE06": -0.67, "screened hybrid": -0.65, "r²SCAN+rVV10": -0.65, "rev-vdW-DF2": -0.65}, {"member": "V_Te", "note": "HSE06's gap is 1.57 eV. At the charge +1, r²SCAN+rVV10 has another shape or spin than HSE06, and rev-vdW-DF2 starts from that.", "HSE06": -0.63, "screened hybrid": -0.64, "r²SCAN+rVV10": -0.49, "rev-vdW-DF2": -0.18}, {"member": "Cr_Te", "note": "HSE06's gap is 1.57 eV.", "HSE06": -0.57, "screened hybrid": -0.54, "r²SCAN+rVV10": -0.56, "rev-vdW-DF2": -0.56}, {"member": "Mn_Te", "note": "HSE06's gap is 1.57 eV.", "HSE06": -0.83, "screened hybrid": -0.79, "r²SCAN+rVV10": -0.79, "rev-vdW-DF2": -0.73}, {"member": "Fe_Te", "note": "HSE06's gap is 1.57 eV.", "HSE06": -0.37, "screened hybrid": -0.3, "r²SCAN+rVV10": -0.31, "rev-vdW-DF2": -0.25}, {"member": "Co_Te", "note": "HSE06's gap is 1.57 eV. At the charge 0, r²SCAN+rVV10 has another shape or spin than HSE06, and rev-vdW-DF2 starts from that.", "HSE06": -0.46, "screened hybrid": -0.41, "r²SCAN+rVV10": -0.5, "rev-vdW-DF2": -0.61}, {"member": "Ni_Te", "note": "HSE06's gap is 1.57 eV.", "HSE06": -0.52, "screened hybrid": -0.72, "r²SCAN+rVV10": -0.72, "rev-vdW-DF2": -0.74}, {"member": "Cu_Te", "note": "HSE06's gap is 1.57 eV.", "HSE06": -0.44, "screened hybrid": -0.4, "r²SCAN+rVV10": -0.41, "rev-vdW-DF2": -0.32}, {"member": "Zn_Te", "note": "HSE06's gap is 1.57 eV.", "HSE06": -0.74, "screened hybrid": -0.68, "r²SCAN+rVV10": -0.67, "rev-vdW-DF2": -0.52}, {"member": "Ga_Te", "note": "HSE06's gap is 1.57 eV.", "HSE06": -0.83, "screened hybrid": -0.78, "r²SCAN+rVV10": -0.76, "rev-vdW-DF2": -0.65}, {"member": "Ge_Te", "note": "HSE06's gap is 1.57 eV.", "HSE06": -0.93, "screened hybrid": -0.85}, {"member": "As_Te", "note": "HSE06's gap is 1.57 eV. In r²SCAN+rVV10 with spin–orbit coupling a carrier spreads over the cell, unlike in HSE06.", "HSE06": -0.85, "screened hybrid": -0.88, "r²SCAN+rVV10": -0.83, "rev-vdW-DF2": -0.84}, {"member": "Se_Te", "note": "No such level was found in or near the gap."}, {"member": "Br_Te", "note": "HSE06's gap is 1.57 eV. In rev-vdW-DF2 a carrier spreads over the cell, unlike in HSE06.", "HSE06": 0.07, "screened hybrid": 0.16, "r²SCAN+rVV10": 0.16, "rev-vdW-DF2": 0.23}, {"member": "Y_Te", "note": "HSE06's gap is 1.57 eV.", "HSE06": -0.4, "screened hybrid": -0.34, "r²SCAN+rVV10": -0.36, "rev-vdW-DF2": -0.43}, {"member": "Zr_Te", "note": "HSE06's gap is 1.57 eV.", "HSE06": -0.68, "screened hybrid": -0.61, "r²SCAN+rVV10": -0.62, "rev-vdW-DF2": -0.62}, {"member": "Nb_Te", "note": "HSE06's gap is 1.57 eV.", "HSE06": -0.16, "r²SCAN+rVV10": -0.1, "rev-vdW-DF2": 0.04}, {"member": "Mo_Te", "note": "HSE06's gap is 1.57 eV.", "HSE06": -0.5, "screened hybrid": -0.39, "r²SCAN+rVV10": -0.44, "rev-vdW-DF2": -0.5}, {"member": "Ru_Te", "note": "HSE06's gap is 1.57 eV.", "HSE06": -0.6, "screened hybrid": -0.63, "r²SCAN+rVV10": -0.66, "rev-vdW-DF2": -0.93}, {"member": "Rh_Te", "note": "HSE06's gap is 1.57 eV.", "HSE06": -0.68, "screened hybrid": -0.61, "r²SCAN+rVV10": -0.59, "rev-vdW-DF2": -0.53}, {"member": "Pd_Te", "note": "HSE06's gap is 1.57 eV.", "HSE06": -0.96, "screened hybrid": -0.87}, {"member": "Ag_Te", "note": "HSE06's gap is 1.57 eV.", "HSE06": -0.38, "screened hybrid": -0.32, "r²SCAN+rVV10": -0.32, "rev-vdW-DF2": -0.25}, {"member": "Cd_Te", "note": "HSE06's gap is 1.57 eV.", "HSE06": -0.65, "screened hybrid": -0.58, "r²SCAN+rVV10": -0.57, "rev-vdW-DF2": -0.44}, {"member": "In_Te", "note": "HSE06's gap is 1.57 eV.", "HSE06": -0.66, "screened hybrid": -0.57, "r²SCAN+rVV10": -0.61}, {"member": "Sn_Te", "note": "HSE06's gap is 1.57 eV. At the charge 0, r²SCAN+rVV10 has another shape or spin than HSE06, and rev-vdW-DF2 starts from that.", "HSE06": -0.71, "screened hybrid": -0.66, "r²SCAN+rVV10": -0.68, "rev-vdW-DF2": -0.57}, {"member": "Sb_Te", "note": "HSE06's gap is 1.57 eV.", "HSE06": -0.86, "screened hybrid": -0.8, "r²SCAN+rVV10": -0.77, "rev-vdW-DF2": -0.76}, {"member": "I_Te", "note": "HSE06's gap is 1.57 eV.", "HSE06": 0.05, "screened hybrid": 0.14, "r²SCAN+rVV10": 0.15, "rev-vdW-DF2": 0.23}, {"member": "La_Te", "note": "HSE06's gap is 1.57 eV.", "HSE06": -0.36, "screened hybrid": -0.3, "r²SCAN+rVV10": -0.32, "rev-vdW-DF2": -0.39}, {"member": "Hf_Te", "note": "HSE06's gap is 1.57 eV.", "HSE06": -0.66, "screened hybrid": -0.6, "r²SCAN+rVV10": -0.61, "rev-vdW-DF2": -0.6}, {"member": "Ta_Te", "note": "HSE06's gap is 1.57 eV.", "HSE06": -0.14, "screened hybrid": -0.02, "r²SCAN+rVV10": -0.08, "rev-vdW-DF2": 0.07}, {"member": "W_Te", "note": "HSE06's gap is 1.57 eV.", "HSE06": -0.44, "screened hybrid": -0.32, "r²SCAN+rVV10": -0.36, "rev-vdW-DF2": -0.38}, {"member": "Re_Te", "note": "HSE06's gap is 1.57 eV.", "HSE06": -0.65, "screened hybrid": -0.59, "r²SCAN+rVV10": -0.59, "rev-vdW-DF2": -0.62}, {"member": "Os_Te", "note": "HSE06's gap is 1.57 eV.", "HSE06": -0.69, "screened hybrid": -0.65, "r²SCAN+rVV10": -0.62, "rev-vdW-DF2": -0.7}, {"member": "Ir_Te", "note": "HSE06's gap is 1.57 eV.", "HSE06": -0.59, "screened hybrid": -0.54, "r²SCAN+rVV10": -0.54, "rev-vdW-DF2": -0.46}, {"member": "Pt_Te", "note": "HSE06's gap is 1.57 eV.", "HSE06": -0.86, "screened hybrid": -0.78, "r²SCAN+rVV10": -0.75, "rev-vdW-DF2": -0.75}, {"member": "Au_Te", "note": "HSE06's gap is 1.57 eV.", "HSE06": -0.34, "screened hybrid": -0.28, "r²SCAN+rVV10": -0.29, "rev-vdW-DF2": -0.22}, {"member": "Tl_Te", "note": "HSE06's gap is 1.57 eV.", "HSE06": -0.43, "screened hybrid": -0.36, "r²SCAN+rVV10": -0.36, "rev-vdW-DF2": -0.25}, {"member": "Pb_Te", "note": "HSE06's gap is 1.57 eV.", "HSE06": -0.65, "screened hybrid": -0.59, "r²SCAN+rVV10": -0.59, "rev-vdW-DF2": -0.48}, {"member": "Bi_Te", "note": "HSE06's gap is 1.57 eV.", "HSE06": -0.8, "screened hybrid": -0.74, "r²SCAN+rVV10": -0.74, "rev-vdW-DF2": -0.74}]}, {"quantity": "the (0/-1) level, in eV above the middle of each method's own gap", "methods_and_checks": ["Plane-wave DFT, of single defects or pairs in free-standing monolayers, in cells of 72 to 252 sites at Γ, with no spin–orbit coupling. Each charge's lowest shape and spin was searched for, and charged cells are corrected to a lone defect. HSE06, r²SCAN+rVV10 and rev-vdW-DF2 are relaxed on their own lattices. The screened hybrid, whose exact exchange follows the sheet's screening, is a single point on HSE06's structure. X_Y is X on a site of Y, v a vacancy, ad an adatom and i an interstitial. The levels missed their lab check, by about 15% of the gap against 12 that were measured on substrates, and ordered those no better than chance. HSE06's type of doping was right in 24 of 26 cases. No formation energy was checked against a measurement."], "members": [{"member": "v_Te", "note": "HSE06's gap is 1.57 eV.", "HSE06": 0.25, "screened hybrid": 0.37, "r²SCAN+rVV10": 0.38, "rev-vdW-DF2": 0.51}, {"member": "H_Te", "note": "HSE06's gap is 1.57 eV.", "HSE06": 0.24, "screened hybrid": 0.3, "r²SCAN+rVV10": 0.32, "rev-vdW-DF2": 0.44}, {"member": "Li_Te", "note": "HSE06's gap is 1.57 eV.", "HSE06": 0.24, "screened hybrid": 0.32, "r²SCAN+rVV10": 0.32, "rev-vdW-DF2": 0.43}, {"member": "Be_Te", "note": "HSE06's gap is 1.57 eV.", "HSE06": -0.01, "screened hybrid": 0.06, "r²SCAN+rVV10": 0.04, "rev-vdW-DF2": 0.02}, {"member": "B_Te", "note": "HSE06's gap is 1.57 eV.", "HSE06": -0.14, "screened hybrid": -0.09, "r²SCAN+rVV10": -0.08, "rev-vdW-DF2": -0.09}, {"member": "C_Te", "note": "HSE06's gap is 1.57 eV.", "HSE06": 0.36, "screened hybrid": 0.36, "r²SCAN+rVV10": 0.37, "rev-vdW-DF2": 0.38}, {"member": "N_Te", "note": "HSE06's gap is 1.57 eV.", "HSE06": -0.04, "screened hybrid": -0.01, "r²SCAN+rVV10": 0.01, "rev-vdW-DF2": 0.0}, {"member": "O_Te", "note": "HSE06's gap is 1.57 eV. In HSE06 and the screened hybrid the perfect sheet's own level for trapped electrons is deeper than this one or within 0.2 eV of it, so in this step the defect holds them little better, if at all.", "HSE06": 0.67, "screened hybrid": 0.79, "r²SCAN+rVV10": 0.76}, {"member": "F_Te", "note": "HSE06's gap is 1.57 eV. In HSE06 and the screened hybrid the perfect sheet's own level for trapped electrons is deeper than this one or within 0.2 eV of it, so in this step the defect holds them little better, if at all.", "HSE06": 0.65, "screened hybrid": 0.75, "r²SCAN+rVV10": 0.72}, {"member": "Na_Te", "note": "HSE06's gap is 1.57 eV.", "HSE06": 0.3, "screened hybrid": 0.38, "r²SCAN+rVV10": 0.38, "rev-vdW-DF2": 0.5}, {"member": "Mg_Te", "note": "HSE06's gap is 1.57 eV.", "HSE06": 0.46, "screened hybrid": 0.49, "r²SCAN+rVV10": 0.44, "rev-vdW-DF2": 0.37}, {"member": "Al_Te", "note": "HSE06's gap is 1.57 eV.", "HSE06": -0.13, "screened hybrid": -0.07, "r²SCAN+rVV10": -0.07, "rev-vdW-DF2": -0.05}, {"member": "Si_Te", "note": "HSE06's gap is 1.57 eV.", "HSE06": 0.57, "screened hybrid": 0.53, "r²SCAN+rVV10": 0.56, "rev-vdW-DF2": 0.58}, {"member": "P_Te", "note": "HSE06's gap is 1.57 eV.", "HSE06": -0.11, "screened hybrid": -0.08, "r²SCAN+rVV10": -0.05, "rev-vdW-DF2": -0.09}, {"member": "S_Te", "note": "No such level was found in or near the gap."}, {"member": "K_Te", "note": "HSE06's gap is 1.57 eV.", "HSE06": 0.39, "screened hybrid": 0.46, "r²SCAN+rVV10": 0.46, "rev-vdW-DF2": 0.56}, {"member": "Ca_Te", "note": "HSE06's gap is 1.57 eV.", "HSE06": 0.63, "screened hybrid": 0.66, "r²SCAN+rVV10": 0.61, "rev-vdW-DF2": 0.51}, {"member": "Sc_Te", "note": "HSE06's gap is 1.57 eV. At the charge -1, r²SCAN+rVV10 has another shape or spin than HSE06, and rev-vdW-DF2 starts from that.", "HSE06": 0.22, "screened hybrid": 0.4, "r²SCAN+rVV10": 0.3, "rev-vdW-DF2": 0.27}, {"member": "Ti_Te", "note": "HSE06's gap is 1.57 eV. At the charge -1 the same atoms were 0.4 eV lower as another defect, in r²SCAN+rVV10's rough search, though against the neutral state the counted one then gained most of that in the main cell.", "HSE06": 0.54, "screened hybrid": 0.67, "r²SCAN+rVV10": 0.61, "rev-vdW-DF2": 0.74}, {"member": "V_Te", "note": "HSE06's gap is 1.57 eV. At the charge -1, r²SCAN+rVV10 has another shape or spin than HSE06, and rev-vdW-DF2 starts from that.", "HSE06": 0.35, "screened hybrid": 0.48, "r²SCAN+rVV10": 0.47, "rev-vdW-DF2": 0.24}, {"member": "Cr_Te", "note": "HSE06's gap is 1.57 eV.", "HSE06": 0.04, "screened hybrid": 0.1, "r²SCAN+rVV10": 0.08, "rev-vdW-DF2": 0.13}, {"member": "Mn_Te", "note": "HSE06's gap is 1.57 eV.", "HSE06": 0.58, "screened hybrid": 0.62, "r²SCAN+rVV10": 0.58, "rev-vdW-DF2": 0.57}, {"member": "Fe_Te", "note": "HSE06's gap is 1.57 eV.", "HSE06": 0.25, "screened hybrid": 0.35, "r²SCAN+rVV10": 0.35, "rev-vdW-DF2": 0.44}, {"member": "Co_Te", "note": "HSE06's gap is 1.57 eV. At the charge 0, r²SCAN+rVV10 has another shape or spin than HSE06, and rev-vdW-DF2 starts from that. At the charge -1, r²SCAN+rVV10 has another shape or spin than HSE06, and rev-vdW-DF2 starts from that.", "HSE06": 0.29, "screened hybrid": 0.33, "r²SCAN+rVV10": 0.36, "rev-vdW-DF2": 0.45}, {"member": "Ni_Te", "note": "HSE06's gap is 1.57 eV. At the charge -1, r²SCAN+rVV10 has another shape or spin than HSE06, and rev-vdW-DF2 starts from that.", "HSE06": 0.28, "screened hybrid": 0.6, "r²SCAN+rVV10": 0.39, "rev-vdW-DF2": 0.47}, {"member": "Cu_Te", "note": "HSE06's gap is 1.57 eV.", "HSE06": 0.17, "screened hybrid": 0.25, "r²SCAN+rVV10": 0.24, "rev-vdW-DF2": 0.36}, {"member": "Zn_Te", "note": "HSE06's gap is 1.57 eV.", "HSE06": 0.33, "screened hybrid": 0.33, "r²SCAN+rVV10": 0.29, "rev-vdW-DF2": 0.25}, {"member": "Ga_Te", "note": "HSE06's gap is 1.57 eV.", "HSE06": -0.08, "screened hybrid": -0.04, "r²SCAN+rVV10": -0.04}, {"member": "Ge_Te", "note": "HSE06's gap is 1.57 eV.", "HSE06": 0.43, "screened hybrid": 0.39, "r²SCAN+rVV10": 0.43, "rev-vdW-DF2": 0.45}, {"member": "As_Te", "note": "HSE06's gap is 1.57 eV. In r²SCAN+rVV10 with spin–orbit coupling a carrier spreads over the cell, unlike in HSE06.", "HSE06": -0.32, "screened hybrid": -0.29, "r²SCAN+rVV10": -0.25, "rev-vdW-DF2": -0.23}, {"member": "Se_Te", "note": "HSE06's gap is 1.57 eV. In HSE06 and the screened hybrid the perfect sheet's own level for trapped electrons is deeper than this one or within 0.2 eV of it, so in this step the defect holds them little better, if at all.", "HSE06": 0.86, "screened hybrid": 0.94}, {"member": "Br_Te", "note": "HSE06's gap is 1.57 eV.", "HSE06": 0.64, "screened hybrid": 0.71, "r²SCAN+rVV10": 0.7}, {"member": "Y_Te", "note": "HSE06's gap is 1.57 eV.", "HSE06": 0.33, "screened hybrid": 0.4, "r²SCAN+rVV10": 0.36, "rev-vdW-DF2": 0.31}, {"member": "Zr_Te", "note": "HSE06's gap is 1.57 eV. In the screened hybrid the perfect sheet's own level for trapped electrons is deeper than this one or within 0.2 eV of it, so in this step the defect holds them little better, if at all.", "HSE06": 0.63, "screened hybrid": 0.79, "r²SCAN+rVV10": 0.72, "rev-vdW-DF2": 0.83}, {"member": "Nb_Te", "note": "HSE06's gap is 1.57 eV.", "HSE06": 0.34, "screened hybrid": 0.39, "r²SCAN+rVV10": 0.35, "rev-vdW-DF2": 0.3}, {"member": "Mo_Te", "note": "HSE06's gap is 1.57 eV.", "HSE06": 0.21, "screened hybrid": 0.24, "r²SCAN+rVV10": 0.27, "rev-vdW-DF2": 0.33}, {"member": "Ru_Te", "note": "HSE06's gap is 1.57 eV.", "HSE06": 0.16, "screened hybrid": 0.22, "r²SCAN+rVV10": 0.22, "rev-vdW-DF2": 0.3}, {"member": "Rh_Te", "note": "HSE06's gap is 1.57 eV.", "HSE06": 0.33, "screened hybrid": 0.36, "r²SCAN+rVV10": 0.32, "rev-vdW-DF2": 0.27}, {"member": "Pd_Te", "note": "HSE06's gap is 1.57 eV.", "HSE06": 0.47, "screened hybrid": 0.55, "r²SCAN+rVV10": 0.52, "rev-vdW-DF2": 0.59}, {"member": "Ag_Te", "note": "HSE06's gap is 1.57 eV.", "HSE06": 0.23, "screened hybrid": 0.31, "r²SCAN+rVV10": 0.31, "rev-vdW-DF2": 0.42}, {"member": "Cd_Te", "note": "HSE06's gap is 1.57 eV.", "HSE06": 0.46, "screened hybrid": 0.48, "r²SCAN+rVV10": 0.44, "rev-vdW-DF2": 0.37}, {"member": "In_Te", "note": "HSE06's gap is 1.57 eV.", "HSE06": 0.22, "screened hybrid": 0.33}, {"member": "Sn_Te", "note": "HSE06's gap is 1.57 eV. At the charge 0, r²SCAN+rVV10 has another shape or spin than HSE06, and rev-vdW-DF2 starts from that.", "HSE06": 0.15, "r²SCAN+rVV10": 0.14}, {"member": "Sb_Te", "note": "HSE06's gap is 1.57 eV.", "HSE06": -0.25, "rev-vdW-DF2": -0.18}, {"member": "I_Te", "note": "HSE06's gap is 1.57 eV.", "HSE06": 0.62, "screened hybrid": 0.7, "r²SCAN+rVV10": 0.69, "rev-vdW-DF2": 0.75}, {"member": "La_Te", "note": "HSE06's gap is 1.57 eV.", "HSE06": 0.37, "screened hybrid": 0.43, "r²SCAN+rVV10": 0.4, "rev-vdW-DF2": 0.34}, {"member": "Hf_Te", "note": "HSE06's gap is 1.57 eV. In the screened hybrid the perfect sheet's own level for trapped electrons is deeper than this one or within 0.2 eV of it, so in this step the defect holds them little better, if at all. At the charge -1 the same atoms were 0.8 eV lower as another defect, in r²SCAN+rVV10's rough search, though against the neutral state the counted one then gained most of that in the main cell.", "HSE06": 0.61, "screened hybrid": 0.75, "r²SCAN+rVV10": 0.69, "rev-vdW-DF2": 0.81}, {"member": "Ta_Te", "note": "HSE06's gap is 1.57 eV.", "HSE06": 0.37, "screened hybrid": 0.42, "r²SCAN+rVV10": 0.38, "rev-vdW-DF2": 0.33}, {"member": "W_Te", "note": "HSE06's gap is 1.57 eV.", "HSE06": 0.3, "screened hybrid": 0.28, "r²SCAN+rVV10": 0.3, "rev-vdW-DF2": 0.34}, {"member": "Re_Te", "note": "HSE06's gap is 1.57 eV.", "HSE06": 0.23, "screened hybrid": 0.3, "r²SCAN+rVV10": 0.3, "rev-vdW-DF2": 0.38}, {"member": "Os_Te", "note": "HSE06's gap is 1.57 eV.", "HSE06": 0.22, "screened hybrid": 0.27, "r²SCAN+rVV10": 0.26, "rev-vdW-DF2": 0.34}, {"member": "Ir_Te", "note": "HSE06's gap is 1.57 eV.", "HSE06": 0.38, "screened hybrid": 0.41, "r²SCAN+rVV10": 0.37, "rev-vdW-DF2": 0.31}, {"member": "Pt_Te", "note": "HSE06's gap is 1.57 eV.", "HSE06": 0.44, "screened hybrid": 0.51, "r²SCAN+rVV10": 0.49, "rev-vdW-DF2": 0.57}, {"member": "Au_Te", "note": "HSE06's gap is 1.57 eV.", "HSE06": 0.26, "screened hybrid": 0.34, "r²SCAN+rVV10": 0.33, "rev-vdW-DF2": 0.43}, {"member": "Tl_Te", "note": "HSE06's gap is 1.57 eV.", "HSE06": 0.29, "screened hybrid": 0.36, "r²SCAN+rVV10": 0.35, "rev-vdW-DF2": 0.44}, {"member": "Pb_Te", "note": "HSE06's gap is 1.57 eV.", "HSE06": 0.27, "screened hybrid": 0.3, "r²SCAN+rVV10": 0.26, "rev-vdW-DF2": 0.21}, {"member": "Bi_Te", "note": "HSE06's gap is 1.57 eV.", "HSE06": -0.18, "screened hybrid": -0.13, "r²SCAN+rVV10": -0.14, "rev-vdW-DF2": -0.13}]}]}